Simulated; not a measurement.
{"formula": "NaCrF4", "space_group": "P2_1/c", "property": "refractive index and optical absorption", "method": {"name": "r²SCAN+U by independent particles, moved to HSE06's gap, without excitons, local fields, phonons or spin–orbit coupling", "program": "dft", "known_error": "We have no test on magnets, and in our tests on 54 other crystals with direct gaps over 1.2 eV, it missed the refractive index measured below the gap by 3% on average."}, "notes": ["In a magnet one shift for all transitions is crude, and those within an ion's own shell, which colour many such crystals, are missing.", "The onsets share the error of HSE06's gap. In our tests on 44 magnetic insulators of 3d metals, HSE06 missed the measured gap, mostly an edge of absorption, by 0.7 eV on average, and was usually too wide.", "Coordinates of k are in the reciprocal axes of the conventional cell.", "The remaining notes are on the crystal's structure and ground state.", "In our tests on five chlorides and bromides, the gap in r²SCAN with a U was up to 1.5 eV too narrow. We have tested no fluoride, whose gap may be several eV too narrow.", "r²SCAN+U can choose the wrong magnetic order, or give one to a crystal that really has none."], "caution": "The crystal's structure or ground state is in some doubt; see the notes after the results.", "structure": {"cell": {"a": 7.785, "b": 5.287, "c": 7.363, "beta": 100.58}, "sites": [["Na", "4e", 0.1404, 0.219, 0.3863], ["Cr", "4e", 0.3316, 0.7408, 0.2011], ["F", "4e", 0.1269, 0.5491, 0.188], ["F", "4e", 0.1966, 0.0225, 0.1226], ["F", "4e", 0.333, 0.6362, 0.95], ["F", "4e", 0.4547, 0.0685, 0.7964]], "relaxed_in": "r²SCAN+U (U = 1 eV on Cr)", "starting_structure": "a measured one from the Crystallography Open Database"}, "values": {"refractive_index_at_long_wavelengths": 1.48, "electronic_permittivity": 2.19, "refractive_index_at_589_nm": 1.49, "refractive_index_at_589_nm_by_polarisation": {"at 9° from c": 1.47, "nearly perpendicular to the bc plane": 1.5, "along b": 1.5}, "birefringence_at_long_wavelengths": 0.03, "birefringence_at_589_nm": 0.031, "abbe_number": 62, "onset_of_direct_absorption_at_1_per_μm_eV": 5.73, "onset_above_band_gap_eV": 0.41, "onset_of_direct_absorption_at_10_per_μm_eV": 6.96, "direct_absorption_at_589_nm_per_μm": 0, "efficiency_of_an_ideal_solar_cell_0.5_μm_thick_by_direct_absorption_percent": 0.0}, "ground_state": {"method": "r²SCAN+U", "program": "dft", "energy_above_hull_meV_per_atom": 0, "magnetic_order": "antiferromagnetic"}, "notes_on_the_results": {"notes": ["Every transition is moved up by 1.79 eV, which makes the least direct gap 5.38 eV, as in HSE06. The band gap in HSE06 is 5.32 eV, and without phonons nothing is absorbed between the two.", "The transition across r²SCAN+U's least direct gap, at a point near k = (0.5, 0.4, 0), is forbidden or nearly so: its Kane energy 2|p|²/m is under 0.01 eV. No transition at that point up to 3.0 eV higher has a mean Kane energy of 1 eV.", "Direct absorption that is under 1 per μm, but can still matter in a thick piece, begins at the least direct gap of 5.38 eV.", "Some polarisation reaches 1 per μm at 5.68 eV, and each has done so by 6.75 eV. But they don't all reach it at once until 6.91 eV.", "Up to 12 eV, the mean ε₂, smoothed, has peaks of 0.61 at 7.0 eV, 2.7 at 9.5 eV and 2.4 at 10.4 eV.", "The remaining notes are on the crystal's structure and ground state.", "In rougher runs, whose k-points may differ, another magnetic order has nearly the lowest one's energy, and a gap in r²SCAN+U that is about 0.4 eV narrower."]}, "run_times": {"this_property": ["HSE06 single point with band energies (24 atoms, 18 k-points, bands at 8 k-points, spin-polarised): 73 s on 16 vCPUs (AMD EPYC).", "r²SCAN+U single point with independent-particle optics, 2 runs (24 atoms, 128 k-points, spin-polarised): 51 s (1 k-point for the optics, 60 empty bands) and 33 min (87 empty bands) on 16 vCPUs (AMD EPYC).", "Together these used 9.3 vCPU-hours."]}}